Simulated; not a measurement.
{"formula": "BaSiSe3", "space_group": "C2/m", "property": "relaxed structure and formation energy", "method": {"name": "r²SCAN+rVV10", "program": "dft", "known_error": "On compounds with a large volume per atom in our tests, it missed measured formation enthalpies by 0.06 eV per atom and volumes by 1.7% on average. Its competing phases and elements may have used any of our builds. Put on one zero, their energies agreed within 0.13 meV per atom in nine of ten, but about one magnetic run in fifty ended in another state."}, "notes": ["The hull is built from a list of measured and predicted phases of these elements, in the same method. Most of those were relaxed by a learned potential and then loosely by DFT, which in a few left the potential's cell as it was.", "A label such as Se1 counts that element's sites, in the structure's order.", "The formation energy is relative to bcc Ba, diamond Si and trigonal Se.", "Our list of phases has no other structure of this formula, so none was compared.", "The gap in r²SCAN+rVV10 is typically 20 to 30% too narrow, by our tests."], "caution": "Some of these results are doubtful; see the notes after them.", "values": {"formation_energy_eV_per_atom": -1.331, "energy_above_hull_meV_per_atom": 22, "cohesive_energy_eV_per_atom": 4.36, "band_gap_eV": 2.47, "gap_is_direct": false, "least_direct_gap_eV": 2.6, "density_g_per_cm3": 4.72, "volume_Å3_per_atom": 28.3, "magnetic_order": "none", "dimensions_of_bonding": 3, "is_polar": false, "nearest_neighbours_Å": {"Si–Se": 2.22, "Ba–Se": 3.34}, "neighbours": {"Ba": "10 Se at 3.34 to 3.95 Å", "Si": "4 Se (2 at 2.22 and 2 at 2.32 Å) [SiSe₄ tetrahedron, angles 96 to 114°]", "Se1": "2 Si at 2.32 Å (84° apart) and 2 Ba at 3.38 and 3.79 Å", "Se2": "1 Si at 2.22 Å and 4 Ba (3 at 3.34 to 3.53 and 1 at 3.95 Å)"}, "shortest_distances_of_other_pairs_Å": {"Si–Si": 3.09}, "lowest_mixture_of_other_formulas": [{"formula": "Ba2SiSe4", "space_group": "P2_1/m", "share_of_atoms": 0.7, "formation_energy_eV_per_atom": -1.718, "structure_is_from": "the Materials Project"}, {"formula": "SiSe2", "space_group": "P2_1/c", "share_of_atoms": 0.3, "formation_energy_eV_per_atom": -0.504, "structure_is_by_analogy": true}], "energy_above_that_mixture_meV_per_atom": 22}, "structure": {"cell": {"a": 11.265, "b": 9.423, "c": 5.338, "beta": 92.54}, "sites": [["Ba", "4i", 0.1806, 0, 0.7527], ["Si", "4g", 0, 0.336, 0], ["Se", "4i", 0.3928, 0, 0.2218], ["Se", "8j", 0.1241, 0.2076, 0.241]], "relaxed_in": "r²SCAN+rVV10", "before_relaxation": {"source": "a calculated one from the Alexandria database", "space_group": "C2/m", "cell": {"a": 11.571, "b": 9.472, "c": 5.53, "beta": 94.74}, "sites": [["Ba", "4i", 0.1793, 0, 0.7635], ["Si", "4g", 0, 0.3364, 0], ["Se", "4i", 0.3963, 0, 0.2137], ["Se", "8j", 0.126, 0.2075, 0.2384]]}}, "notes_on_the_results": {"notes": ["A learned potential took the relaxation's first steps, and DFT finished it. Its relaxation looked for no distortion of lower symmetry, except any that an order of spins or orbitals brings. A separate calculation of its harmonic phonons, in the same method, gave an imaginary mode. That may mean that the crystal would distort at 0 K. These values are for the structure as given.", "Through its 10 Se, Ba shares faces with 4 Ba, edges with 4 Ba and 4 Si, and corners with 4 Ba and 4 Si. Through its 4 Se, Si shares edges with 4 Ba and 1 Si, and corners with 4 Ba.", "The SiSe₂ in the mixture lies 15 meV per atom below a measured form, which is in space group Ibam (COD 2107125).", "The relaxed crystal is itself among the listed phases, one from Alexandria.", "No moments survive from a start with parallel spins.", "The band gap is indirect, from the zone-boundary point k = (0, 0, 0.5) to the zone-boundary point k = (0.5, 0.5, 0). The least direct gap lies at a point near k = (0, 0.19, 0). Here k is in the reciprocal axes of the conventional cell."]}, "run_times": {"relaxation_and_ground_state": ["The learned potential PET-MAD, first guess at the structure, which DFT may not use (10 atoms): 11 s on 4 vCPUs (Intel Xeon).", "r²SCAN+rVV10 single point (10 atoms, 30 k-points, spin-polarised): 9 s on 4 vCPUs (AMD EPYC).", "r²SCAN+rVV10 single point (10 atoms, 147 k-points): 7 s on 16 vCPUs (AMD EPYC).", "r²SCAN+rVV10 relaxation (10 atoms, 30 k-points, 6 steps): 11 s on 16 vCPUs (AMD EPYC).", "r²SCAN+rVV10 single point with band energies (10 atoms, 30 k-points, bands at 78 k-points): 9 s on 16 vCPUs (AMD EPYC).", "r²SCAN+rVV10 single point with band energies, 4 runs (10 atoms, 30 k-points): from 9 s (bands at 9 k-points) to 20 s (bands at 42 k-points) on 4 vCPUs (AMD EPYC), summing to 49 s.", "Together these used 12 vCPU-minutes."]}}